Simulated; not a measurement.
{"formula": "Sb2S3", "space_group": "C2/m", "property": "point defect", "of": {"defect": "F on S's site", "site": ["S", "4i", 0.4301, 0, 0.1468]}, "method": {"name": "HSE06 supercell at one k-point, with the atoms held where r²SCAN+rVV10 left them after a search in PBEsol, and corrected for its size", "program": "VASP 6.6.1, with our DFT code for the band gap and the permittivities, and pydefect 0.10.1 for the correction", "known_error": "Twenty donors' levels were 0.13 eV from measured ones on average, but the eight deeper than 0.1 eV were 0.3 off and the worst 1.2."}, "notes": ["Only the nearest neighbours are listed, so longer bonds may be left out.", "The remaining notes are on the crystal's structure and ground state.", "The gap in r²SCAN+rVV10 is typically 20 to 30% too narrow, by our tests."], "caution": "The crystal's structure or ground state is in some doubt; see the notes after the results.", "values": {"host_band_gap_eV": 1.76, "stable_charges": [1, -1], "further_charges_may_be_stable": true, "transition_levels": [{"charges": "+1/-1", "above_valence_band_eV": 1.42, "below_conduction_band_eV": 0.35}]}, "structure": {"cell": {"a": 14.374, "b": 3.793, "c": 9.482, "beta": 97.82}, "sites": [["Sb", "4i", 0.0068, 0, 0.2928], ["Sb", "4i", 0.2461, 0, 0.6832], ["S", "4i", 0.1509, 0, 0.1715], ["S", "4i", 0.3533, 0, 0.5034], ["S", "4i", 0.4301, 0, 0.1468]], "relaxed_in": "r²SCAN+rVV10", "starting_structure": "a guess, made by putting other elements into another crystal's structure, and relaxing or resizing it with learned potentials"}, "ground_state": {"method": "r²SCAN+rVV10", "program": "our DFT code", "energy_above_hull_meV_per_atom": 41, "magnetic_order": "none"}, "notes_on_the_results": {"notes": ["Charges from +1 to −1 were calculated, in a supercell of 50 atoms whose images lie 9.5 Å apart. There, at one mean-value k-point, away from Γ, VASP relaxed twelve defect structures with PBEsol, and then, with r²SCAN+rVV10, the best at each charge that the defect held. A relaxation stops, often at its first step in the second functional, once it is predicted to gain under 4 meV more in the first or 8 meV in the second, and that gain is counted. One that runs out of steps may have up to 50 meV left. The size correction (after Kumagai and Oba) uses a static permittivity of 7 to 92 by axis. Of three sites it is on the one that is lowest at a charge of +1, by 0.17 and 0.21 eV in PBEsol. Its other charges were started only there, and on another site its levels may differ.", "VASP then ran HSE06 on three of the defect's structures and on the perfect cell, with the atoms held. Those are the states that were stable in r²SCAN or might become so, and the hybrid hasn't tested any other charge. The valence-band top is the perfect cell's highest level, moved by r²SCAN's step from its k-point to the true top, and the gap of 1.8 eV is HSE06's by our DFT code. These values leave out spin–orbit coupling, which narrows the ground state's gap by 0.04 eV.", "As the Fermi level rises through the gap, the defect's charge goes from +1 to −1. (+1/−1) lies 1.42 eV above the valence-band top and 0.35 eV below the conduction-band bottom. It takes more than one electron at once, but there the charge 0 lies 0.08 eV higher, so near that a negative U isn't shown.", "Counting from the valence-band top, the study from r²SCAN+rVV10's energies, in the same gap, has (+1/−1) at 1.35 eV.", "At a charge of +1, it has 1 Sb at 1.99 Å, where S had 2 Sb at 2.51 Å (of which 1 Sb is now 2.99 Å away), and lies 0.7 Å off the site. At a charge of −1, it has 1 Sb at 1.97 Å, where S had 2 Sb at 2.51 Å (of which 1 Sb is now 3.42 Å away), and lies 0.8 Å off the site.", "The remaining notes are on the crystal's structure and ground state.", "Started from a learned potential's guess instead, DFT relaxes the crystal into another form, with space group C2/m and 24.91 Å³ per atom, which is 13 meV per atom lower.", "The crystal lies 41 meV per atom above another structure of this formula, one from the Materials Project in space group Pnma."]}, "run_times": {"this_property": ["Our DFT code, r²SCAN single point, 2 runs (10 atoms): 8 s (40 k-points) and 14 s (144 k-points) on 4 vCPUs (AMD EPYC).", "Our DFT code, r²SCAN single point with band energies (10 atoms, 40 k-points, bands at 98 k-points): 8 s on 16 vCPUs (AMD EPYC).", "Our DFT code, r²SCAN single point with band energies, 4 runs (10 atoms): from 8 s (40 k-points, bands at 10 k-points) to 21 s (80 k-points, bands at 4 k-points) on 4 vCPUs (AMD EPYC), summing to 55 s.", "Our DFT code, HSE06 single point with band energies (10 atoms, 60 k-points, bands at 6 k-points): 2.8 min on 16 vCPUs (AMD EPYC).", "Our DFT code, r²SCAN DFPT Γ-point phonons, permittivity and Born charges with their ground state (10 atoms, 108 k-points, further k-points of its own for the field's response): 50 s on 16 vCPUs (AMD EPYC).", "Our DFT code, r²SCAN DFPT Γ-point phonons with their ground state (10 atoms, 432 k-points): 79 s on 16 vCPUs (AMD EPYC).", "pydefect, finite-size charge corrections, 15 runs: 3 to 4 s each on 4 vCPUs (AMD EPYC), summing to 50 s.", "Its runs, timed or not, include those on the perfect crystal, and the semilocal search for the defect's structures."]}}